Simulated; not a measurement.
{"step": "Hf(NH3)I2* → HfI2* + NH3*", "face": "HfN(100)", "about": "Part of a network of reactions for the thermal atomic layer deposition of HfN on itself. The slab was cut from the crystal at rev-vdW-DF2's lattice (a = 4.529 Å), and is 6.9 Å thick, with its lowest 50% of atoms held and Hf and N outermost. In rev-vdW-DF2 it had the lowest surface energy of 6 endings with the film's own formula, of 6 low-index faces that aren't polar, each in its smallest cell. In rev-vdW-DF2's tests of this slab with Cl, CO and an adatom, a finer k-mesh than the energies' moved an energy of adsorption by up to 0.02 eV (1.1%), a wider cell (where the site was the same) by 0.01 eV (0.6%), and more held layers by 0.07 eV (3.0%), where the percentages are of those energies' mean size. Its low work function can bring the program's warning of density in the vacuum, but 7.5 Å more vacuum moved the energies of NH₃, NH₂ and Br by at most 0.001 eV (0.1% of their binding). Vibrations are taken on a rigid slab, so by the reduced mass the stretch of a bond to one of its N, other than H's, can be a quarter or more too low.", "method": "Plane-wave PAW DFT in our DFT code. rev-vdW-DF2 made the structures and vibrations, from starts that learned potentials proposed, and r²SCAN+rVV10, optB88-vdW and RPBE are single points on those structures. optB88-vdW is close kin to rev-vdW-DF2, so their agreement shows little, and RPBE has no dispersion, so it binds large fragments too weakly. A star marks what is adsorbed. Each fragment is alone in its cell on a clean face, where a film that grows is crowded and rough. Energies are electronic, with no zero-point energy unless they say so. The slab is Hf40N40, with its lowest 40 atoms held, in a cell of 1.03 nm² by 25 Å, with a dipole correction. Its k-mesh is 2×2 shifted for structures and 3×3 for energies, which are extrapolated from a Gaussian smearing of 0.2 eV. Each energy had a search for lower electronic states. rev-vdW-DF2's also tested for a magnet, and the other methods have spin only where it found one. Wavenumbers are with the slab held still, so by the reduced mass the stretch of a bond to one of its atoms is too low, by up to about half where that atom is much the lighter. Reactants and products are each at their lowest found, and apart, from runs that aren't among those timed here. Atoms count as bonded within 1.22 times the sum of their covalent radii plus 0.1 Å, and hollows of different stacking aren't told apart.", "search": "The learned potential PET-MAD began 18 scans and 40 guesses with the bonds half made, and refined the lowest, which it also tried at 24 other places. Another learned potential climbed from 32 copies of the lowest tops. DFT tried 2 of the lowest paths, and a lower one may exist. Moves between sites and conformers are taken to be faster than the step. One calculator jumped between all these structures, which is the likely cause of any warning on its trajectory's energy.", "known_errors": ["Against 15 barriers of small molecules on Ru, Rh, Ir and NiAl, derived from measurements (three are those of functionals that match molecular beams, one of them RPBE), the mean absolute error was 0.41 eV (46% of the mean size) in rev-vdW-DF2, 0.50 (55%) in r²SCAN+rVV10, 0.35 (39%) in optB88-vdW and 0.16 (18%) in RPBE. On average rev-vdW-DF2 put the 7 from the gas 0.56 eV (77%) too low, the 5 splittings on the surface 0.29 eV (31%) too low and the 3 recombinations 0.28 eV (22%) too high. In rev-vdW-DF2, 29 differences between them of over 0.2 eV (0.87 on average) were 58% off, and 86% had the right sign. So rev-vdW-DF2 missed our pass mark (0.2 eV and 25%, with differences under 50% off and 85% right in sign). RPBE met it. Trends between faces are barely tested. No measured case had a halogen, a precursor or a large ligand, or was on Mo or a silicide.", "In all 26 whole reactions that were checked against tabulated enthalpies (of metal halides, carbonyls and RuO₄), all four methods put the way from the gaseous precursor to the film too far uphill, by a mean 1.6 to 1.9 eV a molecule (47% to 57% of the mean size). Their spread doesn't show this error, and how it's shared among the steps is unknown.", "A random 162 steps were searched again on PET-MAD alone, about three times as hard and from another seed. In rev-vdW-DF2 its top was over 0.1 eV lower (about 14% of a typical barrier) in 24, and that much higher in 11. Only 10 of the lower ones were converged saddles that lead to the products, and those were at most 0.5 eV lower.", "As a test of the program alone, VASP made r²SCAN+rVV10 single points on the same structures for 1099 steps of smaller fragments without spin. Its barriers differed from our DFT code's by a mean 0.004 eV (0.6% of their mean size), and by at most 0.03."], "outcome": "The top is a saddle that was converged on DFT's forces, with a negative curvature along its mode. DFT relaxations from its two sides gave the structures before and after it. Those could stop at 0.05 eV/Å, so either may be a shelf and no true minimum.", "top_above_the_reactants_eV": {"rev-vdW-DF2": 0.63, "r²SCAN+rVV10": 0.7, "optB88-vdW": 0.64, "RPBE": 0.73, "range": "0.10 eV, 15% of their mean size (0.07 eV without RPBE)"}, "reaction_energy_eV": {"rev-vdW-DF2": -0.14, "r²SCAN+rVV10": -0.13, "optB88-vdW": -0.15, "RPBE": -0.03, "range": "0.12 eV, 107% of their mean size (0.02 eV without RPBE)", "signs": "too near zero to tell"}, "rates": {"about": "By transition-state theory, at kT/h over the highest in free energy of the top and the two sides, with no tunnelling, diffusion or count of equivalent paths. Where two fragments meet, a constant is per site, and is to be multiplied by both coverages. The adsorbate's atoms vibrate harmonically on a rigid slab, with imaginary modes and those under 50 cm⁻¹ raised to that, which understates the entropy of what is loosely bound.", "°C": [200, 300, 400], "forward": {"rev-vdW-DF2_zero_point_change_to_the_top_eV": -0.04, "rev-vdW-DF2_prefactor_over_the_top_at_300_°C_per_s": "6.9e+12", "log10_rate_constant_per_s": {"rev-vdW-DF2": [6.6, 7.7, 8.5], "r²SCAN+rVV10": [5.8, 7.1, 7.9], "optB88-vdW": [6.5, 7.6, 8.4], "RPBE": [5.5, 6.9, 7.8], "range": [1.1, 0.8, 0.7], "range_without_RPBE": [0.8, 0.6, 0.6]}}, "backward": {"rev-vdW-DF2_zero_point_change_to_the_top_eV": -0.03, "rev-vdW-DF2_prefactor_over_the_top_at_300_°C_per_s": "3.4e+12", "log10_rate_constant_per_s": {"rev-vdW-DF2": [4.6, 6.0, 7.0], "r²SCAN+rVV10": [4.0, 5.5, 6.6], "optB88-vdW": [4.4, 5.9, 6.9], "RPBE": [4.8, 6.2, 7.2], "range": [0.8, 0.7, 0.6], "range_without_RPBE": [0.6, 0.5, 0.4]}}}, "in_rev-vdW-DF2": {"apart": {"Hf(NH3)I2*": "Hf to 4 Hf and 1 N; I to 1 Hf (×2)", "HfI2*": "Hf to 4 Hf and 1 N; I to 1 Hf (×2)", "NH3*": "N to 1 Hf"}, "along_the_path": {"before": {"eV_against_the_top_on_the_structures_mesh": -0.58, "parting_Hf1–N4_Å": 2.42, "bonded": "Hf to 4 Hf and 1 N; I to 1 Hf (×2)"}, "top": {"eV_against_the_top_on_the_structures_mesh": 0.0, "parting_Hf1–N4_Å": 2.74, "bonded": "Hf to 4 Hf and 1 N; I to 1 Hf (×2)"}, "after": {"eV_against_the_top_on_the_structures_mesh": -0.43, "parting_Hf1–N4_Å": 3.3, "bonded": "Hf to 4 Hf and 1 N; I to 1 Hf (×2); N to 1 Hf"}}, "at_the_top": {"bonds_to_the_slab_Å": {"Hf1–N(s)": [2.06], "Hf1–Hf(s)": [3.04, 3.1, 3.1, 3.11], "I2–Hf(s)": [3.06], "I3–Hf(s)": [3.06]}, "own_bonds_Å": {"Hf1–I2": 2.85, "Hf1–I3": 2.85, "Hf1–N4": 2.74, "N4–H5": 1.03, "N4–H6": 1.03, "N4–H7": 1.03}, "bader_charge_e": -0.19, "bader_charges_e": {"Hf1": 1.13, "I2": -0.64, "I3": -0.64, "N4": -1.12, "H5": 0.35, "H6": 0.37, "H7": 0.36}, "work_function_eV": {"clean": 2.87, "with_it": 3.17}, "d_band_centre_of_the_bonded_atoms_when_clean_eV": 1.44, "largest_move_of_a_slab_atom_Å": 0.15, "wavenumbers_cm-1": "146i 31 34 48 69 73 77 85 112 130 156 162 163 412 427 1133 1578 1586 3223 3341 3406", "structure_Å": "Hf1 0.00 0.00 2.01; I2 -2.37 1.24 2.99; I3 2.42 -1.15 2.98; N4 1.17 2.33 2.87; H5 1.56 3.13 2.35; H6 0.43 2.72 3.47; H7 1.93 1.98 3.47; Hf(s) 1.00 2.00 -0.06; Hf(s) 2.04 -1.10 -0.05; Hf(s) -2.10 0.98 -0.05; Hf(s) -1.07 -2.12 0.00; N(s) -0.03 -0.07 -0.06"}}, "run_times": ["a search for a fragment's poses with the learned potential PET-MAD (87 atoms): 442 s on 16 vCPUs (Intel Xeon).", "a search for a step's saddles with the learned potential PET-MAD (87 atoms): 532 s on 16 vCPUs (Intel Xeon).", "rev-vdW-DF2 search for a saddle and its ends in our DFT code, with the learned potential PET-MAD choosing the steps (87 atoms): 1,743 s on 16 vCPUs (AMD EPYC).", "rev-vdW-DF2 relaxation of a slab in our DFT code (80 atoms): 41 s on 16 vCPUs (AMD EPYC).", "rev-vdW-DF2 single point on a slab in our DFT code, with a search for lower electronic states, 3 runs (80 to 87 atoms): 50 to 641 s each on 16 vCPUs (AMD EPYC, Intel Xeon).", "r²SCAN+rVV10 single point on a slab in our DFT code, with a search for lower electronic states, 2 runs (80 to 87 atoms): 169 to 185 s each on 16 vCPUs (AMD EPYC).", "optB88-vdW single point on a slab in our DFT code, with a search for lower electronic states, 2 runs (80 to 87 atoms): 68 to 132 s each on 16 vCPUs (AMD EPYC).", "RPBE single point on a slab in our DFT code, with a search for lower electronic states, 2 runs (80 to 87 atoms): 60 to 81 s each on 16 vCPUs (AMD EPYC).", "searches for saddles and their ends with a learned potential, and not DFT (87 atoms): 32 s on one shared H100.", "rev-vdW-DF2 force constants of an adsorbate by finite differences in our DFT code, 2 runs (87 atoms): 885 to 3,131 s each on 16 vCPUs (AMD EPYC, Intel Xeon)."]}